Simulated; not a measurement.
{"property": "capture of carriers at a defect's level", "host": "β-Ga₂O₃", "formula": "Ga2O3", "space_group": "C2/m", "defect": "N on a site of O next to Zn on a site of Ga", "symbol": "N_O–Zn_Ga", "level": "(+1/0)", "lies_on": "site 1 of Ga's 2 kinds (4 O at a mean 1.84 Å in the crystal) and site 3 of O's 3 kinds (3 Ga at a mean 1.87 Å in the crystal)", "method": "Every value is calculated by DFT, and not measured, in our plane-wave PAW DFT code. Each is under its method's name: the screened hybrid HSE06; DD-r²SCAN, which is r²SCAN with a share of 1/ε∞ = 0.265 of unscreened exact exchange; the middle-range hybrid HISS; or plain r²SCAN, whose gap is too narrow. The cell has 170 sites, on r²SCAN's lattice, with one mean-value k-point and smooth cutoffs centred on 510 eV (HSE06 and HISS) and 540 eV (DD-r²SCAN and r²SCAN). Each charge's start came from a search of many sites, shapes and spins in r²SCAN and HSE06, on an earlier build. HSE06 relaxed those starts. To find two states that a downhill path joins, one charge's structure is then given the other charge and relaxed. Each method relaxed both states at those spins, and followed each along the line through the minima, with closed shells kept unpolarised. Lower electronic states were searched for at both minima's structures, and not at the other points. The points take a looser SCF tolerance than the default, which moved a test's energy by under 0.2 meV. Where the carrier leaves its orbital on the defect, the difference of the two curves is extended as a straight line. Levels have Kumagai and Oba's correction (Phys. Rev. B 89, 195205), and count from that method's own band edges. The ions beyond the cell are added, as a second vibration that a point charge displaces, to the relaxation energies, Huang–Rhys factors, light, barriers and cross-sections. Cross-sections follow Alkauskas, Yan and Van de Walle (Phys. Rev. B 90, 075202), on each method's anharmonic curves. All take HSE06's electron–phonon coupling with the bands within 26 meV of the edge, uncorrected for the cell's charge, and a point charge's Sommerfeld factor at HSE06's harmonic mean mass. That analysis is by our own code. There is no spin–orbit coupling, dispersion term, vibrational entropy or narrowing of the gap by vibrations.", "lab_check": {"result": "This kind missed most of the marks that were set before it was compared with measurements. Only its levels passed. The figures are HSE06's, mostly for Si, Ge and GaN, and no gate oxide or silicon nitride was checked.", "levels": "Passed in HSE06 and DD-r²SCAN, and missed in the other two. 55 of 57 were found, and missed by 0.13 eV on average (10% of the gap), and by up to 0.67. DD-r²SCAN's missed by 0.13, HISS's by 0.18 and r²SCAN's by 0.28. Differences within a host missed by 0.14 eV, which is 90% of their mean size, though those over 0.2 eV had the right sign in 93% of pairs. The only three in oxides (Ga₂O₃ and ZnO) were all about 0.4 eV too shallow (34 to 71% of their depth). HSE06's gaps of GaN and AlN are 8% too narrow, and the other hybrids' 5 to 16% too wide. Oxides' gaps may be further off.", "relaxation_energies": "Missed. 20 were too large by 0.17 eV on average (53% of the measured mean), as an offset and not a factor, and the other hybrids' were larger still. In GaN about 0.07 eV of that comes from how the measured ones are defined. Changes within a host were good to 28%, and those over 0.1 eV had the right sign in 96% of pairs. Ten phonon energies were 37% too low, largely as they leave out the ions beyond the cell.", "light": "Missed. All 16 energies were too low, by 0.45 eV on average (17%; DD-r²SCAN's missed by 12% and HISS's by 11%) and by up to 1.3 in ZnO, though changes over 0.2 eV within a host all had the right sign. Ten widths in GaN were within 11% on average, but their order was unreliable.", "cross_sections": "Missed badly. 30 of 44 got a value. The 16 that release under three times their relaxation energy were off by a median factor of 10, and by up to 10⁵. The other 14 were off by a median factor of about 6,000, and by up to 10¹⁰ or more, nearly all too low, as were all 7 at attractive centres.", "barriers": "Missed. The cross-sections' own had a value for only 11, which missed by 0.02 eV on average, or as much as their size. Of the 16 classical barriers on the curves, 8 were under 0.1 eV, and the rest were 0.12 to 2.3 eV. So a high barrier or a small cross-section here doesn't show that the real capture is slow."}, "known_error": "A random sample, of 69 levels of 25 defects, was repeated in HSE06 in a cell about twice as large, at one k-point. In gaps over 2 eV the levels moved by 0.3% of the gap on average, the relaxation energies by 1.5% of their mean and the barriers by 5% of theirs. In narrower gaps those were 1.3%, 7% and 27%, the last mostly in a few cases. Cross-sections typically moved under twofold, but at worst by over 10⁵ (in Ge). By the later, fuller set of those repeats, about one in nine distances between the minima, and one in seven Huang–Rhys factors, moved by 10% or more. Searching 26 crossings in all coordinates changed their barriers by about 20% of their mean, and lowered 5 by over 0.1 eV. In a small cell, VASP's HSE06 repeated 172 sums of the two relaxation energies to 0.3% of their mean in the wider gaps, and to 0.5% in the narrower. In one more it ended in another electronic state, and was 55% higher. A barrier that rests on an extended curve is rough. Searching 61 defects again, with three times the random moves, found a lower state at 7 of their 183 stable charges (4%).", "definitions": "Q is the mass-weighted distance along the straight line from the higher charge's minimum (x = 0) to the lower's (x = 1). A charge's relaxation energy is its energy at the other's structure above its own minimum. Its phonon energy is from the cell's curvature along Q about that minimum, and its Huang–Rhys factor counts the phonons in its relaxation. A barrier on the curves is the least classical energy at which the two states meet, with the carrier at its band's edge. Tunnelling or a crossing off the line can make a real activation energy far lower, and a repulsive centre's field adds to it. Marcus's is (released − λ)²/4λ, for the mean relaxation energy λ, where the two are within twofold. A capture is inverted if it releases more than the final charge's relaxation energy. Light's energies are vertical ones, between the level and that band's edge. They're given where they lie in the gap and both charges keep the carrier on the defect, and don't show that it glows. A width is at half height, for a Gaussian. It takes one vibration along the line for all those in the cell, and so is narrower than they would give wherever soft and stiff ones both take part. A cross-section is for direct capture by many phonons alone, into one final structure, and is the coefficient over √(3kT/m), with the density-of-states mass. It leaves out capture through excited or hydrogen-like states, other vibrations, Auger capture and light, so a real one can be far larger. The carrier is taken to be in its band, though many oxides trap holes by themselves. A host's atom between the sites, with an empty site beside it, has sometimes just swung aside by about 1 Å, with its bonds whole. A small v is a vacancy.", "notes_with_values_in_HSE06_unless_they_name_another_method": ["In this host HSE06 traps a hole with no defect, about 0.24 eV from its band's edge. So a defect binds one only by as much as its level is deeper than that.", "Some of these results are doubtful; see the notes after them."], "band_gap_eV": {"HSE06": 4.21, "DD-r²SCAN": 5.54, "HISS": 5.39, "r²SCAN": 3.02}, "level_above_valence_band_eV": {"HSE06": 1.2, "DD-r²SCAN": 1.98, "HISS": 1.84, "r²SCAN": 0.41}, "distance_between_the_minima_u½Å": {"HSE06": 3.06, "DD-r²SCAN": 3.34, "HISS": 3.4, "r²SCAN": 2.49}, "longest_move_of_an_atom_Å": {"HSE06": 0.24, "DD-r²SCAN": 0.29, "HISS": 0.3, "r²SCAN": 0.16}, "part_of_each_relaxation_energy_from_ions_beyond_the_cell_eV": 0.3, "states": [{"charge": 1, "net_spin_μB": 1, "structure_in_HSE06": "One N lies 0.76 Å from a 3-fold site of O, with 1 O at 1.38 Å and 2 Ga at 2.01 to 2.10 Å. One Zn lies on a 4-fold site of Ga, with 3 O at 1.85 to 1.90 Å and 1 N at 2.36 Å. Those two atoms are 2.36 Å apart.", "relaxation_is_a_rough_one_from_an_extended_curve_in": "r²SCAN", "relaxation_energy_eV": {"HSE06": 1.15, "DD-r²SCAN": 1.34, "HISS": 1.41, "r²SCAN": 0.76}, "phonon_energy_meV": {"HSE06": 29, "DD-r²SCAN": 29, "HISS": 28, "r²SCAN": 29}, "Huang_Rhys_factor": {"HSE06": 33.0, "DD-r²SCAN": 40.0, "HISS": 43.0, "r²SCAN": 20.0}}, {"charge": 0, "net_spin_μB": 0, "structure_in_HSE06": "One N lies 0.63 Å from a 3-fold site of O, with 1 O at 1.52 Å, 2 Ga at 1.93 to 2.00 Å and 1 Zn at 2.01 Å. One Zn lies on a 4-fold site of Ga, with 3 O at 1.91 to 1.98 Å and 1 N at 2.01 Å. Those two atoms are 2.01 Å apart.", "relaxation_energy_eV": {"HSE06": 1.52, "DD-r²SCAN": 1.68, "HISS": 1.73, "r²SCAN": 1.2}, "phonon_energy_meV": {"HSE06": 36, "DD-r²SCAN": 36, "HISS": 36, "r²SCAN": 36}, "Huang_Rhys_factor": {"HSE06": 38.0, "DD-r²SCAN": 42.0, "HISS": 43.0, "r²SCAN": 29.0}}], "electron_capture": {"reaction": "N_O–Zn_Ga(+1) + e⁻ → N_O–Zn_Ga(0)", "centre": "attractive", "energy_released_eV": {"HSE06": 3.0, "DD-r²SCAN": 3.57, "HISS": 3.55, "r²SCAN": 2.61}, "Marcus's_barrier_eV": {"HSE06": 0.52, "DD-r²SCAN": 0.7, "HISS": 0.62, "r²SCAN": 0.68}, "emitted_light_eV": {"HSE06": 1.48, "DD-r²SCAN": 1.88, "HISS": 1.82, "r²SCAN": 1.41}, "its_width_at_0_K_eV": {"HSE06": 0.6, "DD-r²SCAN": 0.61, "HISS": 0.61, "r²SCAN": 0.58}, "absorbed_light_that_frees_the_carrier_eV": {"HSE06": 4.15, "DD-r²SCAN": 4.9, "HISS": 4.95}, "doubts_on_the_cross_section": "An attractive centre often captures much faster through its hydrogen-like states.", "direct_multiphonon_cross_section_at_300_K_cm²": {"HSE06": 5.1e-19, "DD-r²SCAN": 5.1e-21, "HISS": 1.4e-20, "r²SCAN": 4.6e-19}, "its_range_among_the_hybrids_in_decades": 2.0, "in_HSE06": {"coupling_eV_per_u½Å": 0.0066, "coupling_taken_at": "N_O–Zn_Ga(0)", "Sommerfeld_factor_at_300_K": 7.7, "coefficient_at_300_K_cm³_per_s": 1.1e-11, "cross_section_cm²": {"150 K": 7.6e-20, "450 K": 2.5e-18}, "its_activation_energy_near_300_K_eV": 0.1}}, "hole_capture": {"reaction": "N_O–Zn_Ga(0) + h⁺ → N_O–Zn_Ga(+1)", "centre": "neutral", "energy_released_eV": {"HSE06": 1.2, "DD-r²SCAN": 1.98, "HISS": 1.84, "r²SCAN": 0.41}, "barrier_rests_on_an_extended_curve_in": "HSE06, DD-r²SCAN and r²SCAN", "barrier_on_the_curves_eV": {"HSE06": 0.0, "HISS": 0.05, "r²SCAN": 0.05}, "Marcus's_barrier_eV": {"HSE06": 0.0, "DD-r²SCAN": 0.04, "HISS": 0.01, "r²SCAN": 0.08}, "emitted_light_eV": {"HSE06": 0.06, "DD-r²SCAN": 0.64, "HISS": 0.44}, "its_width_at_0_K_eV": {"DD-r²SCAN": 0.5}, "absorbed_light_that_frees_the_carrier_eV": {"HSE06": 2.73, "DD-r²SCAN": 3.66, "HISS": 3.57, "r²SCAN": 1.61}, "doubts_on_the_cross_section": "A value over 1.1e-14 cm² passes what s-wave scattering allows at 300 K, so it only shows that the capture is very fast.", "direct_multiphonon_cross_section_at_300_K_cm²": {"HSE06": 2.5e-14, "DD-r²SCAN": 1.5e-15, "HISS": 7.5e-15, "r²SCAN": 3.1e-15}, "its_range_among_the_hybrids_in_decades": 1.2, "in_HSE06": {"coupling_eV_per_u½Å": 0.023, "coupling_taken_at": "N_O–Zn_Ga(+1)", "Sommerfeld_factor_at_300_K": 1.0, "coefficient_at_300_K_cm³_per_s": 1.5e-07, "cross_section_cm²": {"150 K": 3.8e-14, "450 K": 1.8e-14}, "its_activation_energy_near_300_K_eV": -0.02}}, "agreement_between_methods": {"the_level_lies": {"in the gap's lower half": "HSE06, DD-r²SCAN, HISS and r²SCAN"}, "the_lower_barrier_on_the_curves_is": {"the hole's": "HSE06, DD-r²SCAN, HISS and r²SCAN"}, "the_electron's_capture_is": {"inverted": "HSE06, DD-r²SCAN, HISS and r²SCAN"}, "the_hole's_capture_is": {"inverted": "HSE06, DD-r²SCAN and HISS", "not inverted": "r²SCAN"}, "range_of_λ_among_the_hybrids_as_percent_of_its_mean": 16}, "atoms_in_HSE06": {"orbital_that_takes_the_carrier": "By Löwdin's projections at x = 0.5 and one k-point, which can make like atoms differ, it has 61% on N1 (mostly p), 8% on O1 (mostly p) and 5% on Zn1 (mostly d), and 1% on the half of the atoms that is furthest from the defect.", "bonds_and_near_distances_that_change_most_Å_from_+1_to_0": ["N1–Zn1 2.361 → 2.012", "O1–N1 1.380 → 1.520", "Ga2–N1 2.102 → 1.997", "Ga3–O1 2.081 → 1.981", "Ga1–N1 2.014 → 1.930", "Ga4–O1 2.379 → 2.296"], "columns": "atom | place at x = 0, in Å from the defect's middle | move to x = 1, in Å | moments at x = 0 and 1, in μB | Bader charges likewise", "nearest_atoms": ["N1 | 0.57 0.89 0.53 | -0.01 -0.08 -0.12 | 0.62 0.00 | -0.49 -0.90", "Zn1 | -0.57 -0.89 -0.53 | 0.18 0.15 0.08 | 0.05 0.00 | 1.32 1.30", "O1 | 0.24 0.80 1.87 | -0.02 -0.01 0.03 | 0.14 0.00 | -0.86 -0.96", "O2 | -0.86 -0.74 -2.35 | 0.00 -0.01 0.04 | 0.01 0.00 | -1.32 -1.33", "O3 | 0.65 -2.31 -0.18 | 0.01 -0.03 -0.01 | 0.01 0.00 | -1.32 -1.33", "O4 | -1.83 -0.69 0.87 | -0.03 -0.05 -0.01 | 0.03 0.00 | -1.31 -1.33", "Ga1 | -0.48 2.31 -0.43 | 0.09 -0.03 0.03 | 0.02 0.00 | 1.92 1.91", "Ga2 | 2.62 0.72 0.14 | -0.09 0.04 0.02 | 0.01 0.00 | 2.01 1.99", "Ga3 | 1.14 2.43 2.81 | -0.06 -0.07 -0.04 | 0.02 0.00 | 1.96 1.96", "Ga4 | -2.11 0.77 2.17 | 0.06 -0.02 -0.04 | 0.00 0.00 | 2.02 2.02"]}, "curves_in_HSE06": {"columns": "x | Q in u½Å | the cell's energy in eV above its own minimum, of N_O–Zn_Ga(+1) | of N_O–Zn_Ga(0). Brackets mark a point that the curve leaves out, as one charge's electrons are changing their state there or before it, and a dash one that wasn't obtained.", "points": ["-1.58 | -4.83 | 2.611 | (6.742)", "-1.18 | -3.60 | 1.410 | (5.182)", "-0.78 | -2.39 | 0.609 | 3.618", "-0.39 | -1.19 | 0.148 | 2.276", "0.00 | 0.00 | 0.000 | 1.225", "0.25 | 0.76 | 0.058 | 0.710", "0.50 | 1.53 | 0.227 | 0.326", "0.75 | 2.29 | 0.496 | 0.085", "1.00 | 3.06 | 0.849 | 0.000", "1.32 | 4.05 | (1.323) | 0.159", "1.62 | 4.96 | – | 0.628", "1.91 | 5.83 | – | 1.436", "2.18 | 6.66 | – | 2.648"]}, "host_crystal": {"primitive_cell_Å": ["0.0000 3.0398 0.0000", "-1.3888 0.0000 5.6410", "6.1283 -1.5199 0.0022"], "supercell_matrix": [[-2, -2, -1], [-4, 1, 0], [1, -1, -2]], "nearest_image_Å": 12.6, "means_over_directions_in_r²SCAN": {"optical_permittivity": 3.78, "static_permittivity": 11.0, "mean_longitudinal_optical_phonon_meV": 80}, "masses_of_one_band_and_valley_in_HSE06": {"electron": {"density_of_states": 0.27, "harmonic_mean": 0.27}, "hole": {"density_of_states": 3.7, "harmonic_mean": 3.6}}}, "notes_on_the_results": {"notes_with_values_in_HSE06_unless_they_name_another_method": ["This N_O–Zn_Ga(+1) lies 0.54 eV above the lowest that was found at that charge, which lies on site 1 of Ga's 2 kinds (4 O at a mean 1.84 Å in the crystal) and site 1 of O's 3 kinds (3 Ga at a mean 1.91 Å in the crystal) and is no longer the defect as it's named. The level between the two charges' lowest states, which needs a change of site, is at 1.75 eV from the valence band's edge."]}, "run_times": ["HSE06 relaxation and search for lower electronic states in our DFT code, 4 runs (170 atoms): 21 to 45 s each on one H100.", "HSE06 in our DFT code: both charges' relaxations, the points of both curves, and the searches for lower electronic states (170 atoms): 190 s on one H100.", "HSE06 relaxation of the perfect supercell, and band edges in the primitive cell, in our DFT code (170 atoms): 19 s on one H200.", "HSE06 electron–phonon couplings with the band edges in our DFT code (170 atoms): 175 s on one H100.", "DD-r²SCAN in our DFT code: both charges' relaxations, the points of both curves, and the searches for lower electronic states (170 atoms): 305 s on one H100.", "DD-r²SCAN relaxation of the perfect supercell, and band edges in the primitive cell, in our DFT code (170 atoms): 17 s on one H200.", "HISS in our DFT code: both charges' relaxations, the points of both curves, and the searches for lower electronic states (170 atoms): 253 s on one H100.", "HISS relaxation of the perfect supercell, and band edges in the primitive cell, in our DFT code (170 atoms): 51 s on one H200.", "r²SCAN in our DFT code: both charges' relaxations, the points of both curves, and the searches for lower electronic states (170 atoms): 817 s on 32 vCPUs (Intel Xeon 6975P-C).", "r²SCAN relaxation of the perfect supercell, and band edges in the primitive cell, in our DFT code (170 atoms): 20 s on 32 vCPUs (AMD EPYC)."]}